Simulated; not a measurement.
{"formula": "TiV4Mn", "space_group": "C2/m", "property": "magnetic ground state among collinear orders", "method": {"name": "r²SCAN", "program": "dft", "known_error": "On metals of V to Ni other than oxides and halides in our tests, it told rightly whether a magnet has a net moment or is an antiferromagnet in 82 of 96, made strong magnets' net moments 14% too large on average, and gave moments to 13 of 22 that have no magnetic order. Its competing phases and elements may have used any of our builds. Put on one zero, their energies agreed within 0.13 meV per atom in nine of ten, but about one magnetic run in fifty ended in another state."}, "notes": ["The moments are spins alone, and a site's is that within a sphere whose radius is about 0.4 of its atom's shortest bond.", "A label such as V1 counts that element's sites, in the structure's order.", "Plain r²SCAN's moments in the antiferromagnetic metals that we tested were about right where the measured ones are large, but 1 to 2 μB too high where those are about 2 μB or less. Plain r²SCAN also gives moments, small or large, to many metals that have no magnetic order."], "caution": "Some of these results are doubtful; see the notes after them.", "structure": {"cell": {"a": 9.148, "b": 4.206, "c": 5.375, "beta": 126.27}, "sites": [["Ti", "2a", 0, 0, 0], ["V", "4i", 0.3214, 0, 0.6482], ["V", "4i", 0.3419, 0, 0.1684], ["Mn", "2c", 0, 0, 0.5]], "relaxed_in": "r²SCAN", "starting_structure": "a calculated one from the Alexandria database"}, "values": {"magnetic_order": "antiferromagnetic", "kind_of_order_is_decided_in_this_method": true, "net_moment_μB_per_formula_unit": 0.0, "site_moments_μB": {"Ti": [0.21, -0.21], "V1": [1.1, -1.1], "V2": [1.32, -1.32], "Mn": [2.36, -2.36]}, "list_of_orders": [{"order": "the ground state's order (spins opposed in all of the V1–V1 pairs at 2.49 Å, all of the Mn–V1 pairs at 2.55 Å and all of the V2–V2 pairs at 2.63 Å)", "energy_meV_per_magnetic_atom": -37}, {"order": "spins opposed in none of the V1–V1 pairs at 2.49 Å, all of the Mn–V1 pairs at 2.55 Å and all of the V2–V2 pairs at 2.63 Å (0.6 to 1.1 μB on V)", "energy_meV_per_magnetic_atom": -11.2}, {"order": "spins opposed in none of the V1–V1 pairs at 2.49 Å, all of the Mn–V1 pairs at 2.55 Å and none of the V2–V2 pairs at 2.63 Å (0.6 to 1.0 μB on V)", "energy_meV_per_magnetic_atom": 0}]}, "ground_state": {"method": "r²SCAN", "program": "dft", "energy_above_hull_meV_per_atom": 55}, "notes_on_the_results": {"notes": ["By their coarse meshes of k-points, the list's energies can be several meV off.", "Spins are opposed in all of the V1–V1 pairs at 2.49 Å and in all of the Mn–V1 pairs at 2.55 Å. The spins form alternating (101) layers, 1.5 Å apart.", "This is the lowest state found from 50 collinear starts. The list's distances and energies, per V or Mn atom, are from rougher runs with fewer k-points, on one structure close to the final one. With the two compared states relaxed and with the full k-points, this state lies 14.6 meV per V or Mn atom below the state without moments."]}}